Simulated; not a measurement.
{"formula": "FrP2IO8", "space_group": "C2/m", "property": "spin–orbit splittings at the band edges", "method": {"name": "r²SCAN with spin–orbit coupling", "program": "dft", "known_error": "In our tests on 11 semiconductors with no atom heavier than tellurium, r²SCAN's split-off energies were typically 5% under the measured ones (in Carrier and Wei, arXiv:cond-mat/0403409), while its gaps are usually too narrow, and its spin splittings have had only one test against measurement (Sakano et al., arXiv:1205.3005)."}, "notes": ["The bands, and so the gap, were made self-consistent with spin–orbit coupling, with no atom moved.", "The crystal has an inversion, which with time reversal keeps every level twofold, so no band's spins are split.", "Coordinates of k are in the reciprocal axes of the conventional cell.", "The remaining notes are on the crystal's structure and ground state.", "Nearly all the compounds of Fr from which the hull is built are copies of like elements' compounds, so a missing competing phase is likelier than usual.", "The gap in r²SCAN is typically 20 to 30% too narrow, by our tests.", "With spin–orbit coupling a gap in r²SCAN is usually too narrow, so it needn't be nearer the real one than the gap without."], "values": {"r²SCAN_gap_without_the_coupling_eV": 2.9, "r²SCAN_gap_with_the_coupling_eV": 2.64, "valence_top_at": "near k = (0, 0.38, 0.5)", "conduction_bottom_at": "zone-boundary point k = (0, 0, 0.5)", "valence_spin_splitting_meV": 0, "valence_spin_splitting_coefficient_α_eV_Å": 0, "conduction_spin_splitting_meV": 0, "conduction_spin_splitting_coefficient_α_eV_Å": 0}, "structure": {"cell": {"a": 8.34, "b": 5.359, "c": 9.167, "beta": 96.59}, "sites": [["Fr", "2a", 0, 0, 0], ["P", "4i", 0.3769, 0, 0.6843], ["I", "2c", 0, 0, 0.5], ["O", "4i", 0.248, 0, 0.5458], ["O", "4i", 0.3164, 0, 0.8297], ["O", "8j", 0.0137, 0.2654, 0.334]], "relaxed_in": "r²SCAN", "starting_structure": "a guess, made by putting other elements into another crystal's structure, with its cell estimated from like compounds, by learned potentials and a fit to DFT's volumes"}, "ground_state": {"method": "r²SCAN", "program": "dft", "energy_above_hull_meV_per_atom": 25, "magnetic_order": "none"}, "notes_on_the_results": {"notes": ["Without the coupling, the conduction edge at the zone-boundary point k = (1, 0, −0.5) has three levels within 1.09 eV. With it, the second pair of levels there lies 1.12 eV higher than the first, and the third 1.55 eV higher. The closest fit to one threefold level has a split-off energy of 920 meV. That doesn't count as a value, since levels so far apart may be unrelated, and fit by chance.", "Without the coupling, the valence edge isn't a threefold level that lies clear of the other bands, so it gets no split-off energy."]}, "run_times": {"this_property": ["r²SCAN+SOC single point with band energies (12 atoms, 50 k-points, with a search for the band edges over many further k-points): 1.9 min on 16 vCPUs (AMD EPYC)."]}}